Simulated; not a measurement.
{"formula": "Pd4Pt4Zn", "space_group": "I4/mmm", "property": "orbital make-up of the electronic states", "method": {"name": "r²SCAN, with Löwdin's projections of the states", "program": "our DFT code", "known_error": "In our tests on 61 crystals, our DFT code and VASP agreed within 0.05 eV on a centre and 1 point on a share nine times in ten, but another choice of orbitals often changes a share by 10 to 60% of itself, and typically moves a centre by 0.1 eV, or by 0.3 for an early metal's d and 0.7 for a metal's p."}, "notes": ["Our DFT code projects the states on free atoms' orbitals, made orthogonal by Löwdin's method, and our own script averages over energy, so counts and shares are approximate.", "A shell's centre is the mean energy of the middle 80% of its filled states, over all its element's atoms, and its marks are the means around their 10% and 90% points. Its count includes its share of the bonds, so a formally empty shell has one too.", "In our tests against measurement (in arXiv:1505.05245 and arXiv:2007.11150), r²SCAN put the d states of Zn and Cd 1.6 to 3.2 eV too high.", "Energies are from the Fermi level, and states are counted down to −12 eV, or −17 for Zn 3d. A shell may have gaps between its marks, so its centre is a mean and needn't be a level. Weight in a distant band can pull a mark far out, and the centre too.", "Densities of states are of both spins, and are converged to about 5%, except beside narrow peaks and in dips. Those at the Fermi level are averaged over about 0.1 eV, so beside a steep edge they take in its tail.", "The rest of the states lies in shells that aren't named, such as most elements' outer s, or in no orbital, as between the atoms. Most metals' empty p shells aren't projected on, so their neighbours' counts and shares take in part of that weight.", "These states are calculated without spin–orbit coupling, which would split Pt 5d."], "values": {"filled_shells": {"Pd 4d": {"electrons_per_atom": 9.3, "centre_eV": -2.78, "lower_mark_eV": -5.1, "upper_mark_eV": -0.7}, "Pt 5d": {"electrons_per_atom": 9.0, "centre_eV": -3.11, "lower_mark_eV": -5.5, "upper_mark_eV": -0.6}, "Zn 3d": {"electrons_per_atom": 10.0, "centre_eV": -7.12, "lower_mark_eV": -7.3, "upper_mark_eV": -6.0}}, "states_at_the_fermi_level_per_eV_per_atom": 1.12, "mean_states_per_eV_per_atom_in_ranges_from_the_fermi_level": {"−1.5 to 0 eV": 1.39, "−0.3 to 0 eV": 1.18, "0 to 0.3 eV": 1.03, "0 to 1.5 eV": 0.45}, "shares_at_the_fermi_level_percent": {"Pt 5d": 50, "Pd 4d": 43, "the rest": 7}, "states_at_the_fermi_level_per_eV_per_atom_of_its_element": {"Pd 4d": 1.08, "Pt 5d": 1.26, "Zn 3d": 0.007}}, "structure": {"cell": {"a": 8.24, "c": 3.95}, "sites": [["Pd", "8i", 0.3292, 0, 0], ["Pt", "8h", 0.3359, 0.3359, 0], ["Zn", "2a", 0, 0, 0]], "relaxed_in": "r²SCAN", "starting_structure": "a calculated one from the Alexandria database"}, "ground_state": {"method": "r²SCAN", "program": "our DFT code", "energy_above_hull_meV_per_atom": 23, "magnetic_order": "none"}, "notes_on_the_results": {"notes": ["Within 1.5 eV of the Fermi level the density of states, per eV and atom and averaged over about 0.1 eV, is highest (1.61) at −0.65 eV. Within 1.5 eV of the Fermi level it is lowest (0.24) at the upper end of that range."]}, "run_times": {"this_property": ["Our DFT code, r²SCAN single point with density of states (9 atoms, 10×10×10 k-mesh, 18×18×18 k-mesh for the density of states): 32 s on 16 vCPUs (AMD EPYC)."]}}